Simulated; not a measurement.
{"material": "ZrPt3", "space_group": "Pm-3m (221)", "method": "Plane-wave PAW DFT in our DFT code, on a perfect, fully ordered crystal, which may really be disordered, or stable only at another pressure or temperature. The main method, r²SCAN, relaxed it at 0 K within its space group, and searched its primitive cell for a lower electronic or magnetic state. Its Fermi surface is in r²SCAN, PBEsol, LAK (the meta-GGA of Lebeda, Aschebrock and Kümmel), HSE06 and r²SCAN with spin–orbit coupling, all from that structure and any moments, with no further search. Spin–orbit coupling is left out unless it's named. The interpolated bands were cut into sheets at a row of energies, for a thermal mean at 295 K, and Chambers's formula was summed over the electrons' semiclassical orbits on them, without magnetic breakdown. Except in any section on phonons, the scattering isn't calculated. Every state is assumed to have either the same mean free path λ or the same relaxation time, whose size then cancels from the weak-field Hall coefficient.", "definitions": "The Hall tensor R is that of E = (R B) × J, and is negative for electrons. Its mean is a third of its trace. The Hall density is 1/|eR|, from that mean, and counts the carriers only for a single round pocket. ρλ is the resistivity times an equal path, and its mean is that of the mean conductivity. The Hall mobility is the size of the mean R over the mean resistivity, so in an anisotropic metal it mixes directions. It's left out where the anisotropy is extreme, or puts it above the mobility for every choice of axes. The ballistic conductance is per area of the named plane. x lies along a, y in the plane of a and b, and z at right angles to both.", "tests": "Our tests, as shares of a Hall tensor's largest component (or of 0.5e-10 m³/C, if that is more), for assumed scattering: in the main method, finer meshes and sheets moved about 4,000 metals' tensors at 0 K by a median 0.3%, about one in 100 by over 10%, and the worst by 56%. Our own sum over the triangles stands in for the orbits where the usual sheets failed, where ρλ differs over tenfold between directions, or where the tensors at 0 and 295 K lie very far apart. In PBEsol, VASP with BoltzTraP2 repeated 131 cells of up to 8 atoms within a median 2.5% for equal paths and 5% for equal times, though a tenth were over about 20% off, and the worst 73%. The finer settings moved the mean transverse magnetoresistance at 100 T nm by a median 0.3% of itself and up to 20%, where it's over 0.001%. HSE06's k-mesh is twice as coarse as the others', and neither it nor the phonons' meshes were tested.", "lab_check": "Our Hall coefficients missed their lab check, which was fixed beforehand for equal paths. In 15 nonmagnetic compounds at room temperature, two of them silicides and none an aluminide, the main method's differed from the measured ones by a median 59%, with one sign wrong, and 5 of 14 elements' signs were wrong too. For equal times the compounds' differed by 57%, with no sign wrong. With the phonons' own scattering they differed by 39%, with no sign wrong, in the 14 that gave a value. Most of the measurements are of films or were read off figures, and three doubtful ones were left out. Other studies of three of our worst misses, which we looked for only afterwards, differ from those used by up to tenfold and lie nearer to ours, so these figures may overstate our errors up to twofold.", "series": ["The Pt–Zr system: Hall coefficients", "Crystals in Pm-3m with 3 Pt and 1 X in the primitive cell: Hall coefficients", "Crystals in Pm-3m with 1 Zr and 3 X in the primitive cell: Hall coefficients"], "doubts": ["Some of these results are doubtful; see the notes after them."], "with_the_phonons'_scattering": {"method": "The linearised Boltzmann equation was solved at 295 K, at each functional's own 0 K lattice and without spin–orbit coupling, with harmonic phonons and their couplings from density-functional perturbation theory. It leaves out thermal expansion, anharmonicity, defects and all other scattering. The mean free path is ρλ over the resistivity, averaged over three axes.", "by_method": {"r²SCAN": {"Hall_coefficient_1e-10_m3_C": 36.0, "resistivity_uohm_cm": 10.9, "mean_free_path_nm": 57.1, "Hall_mobility_cm2_V_s": 330.0, "cell_lengths_A": [4.022, 4.022, 4.022]}, "PBEsol": {"Hall_coefficient_1e-10_m3_C": 39.4, "resistivity_uohm_cm": 10.0, "mean_free_path_nm": 59.8, "Hall_mobility_cm2_V_s": 390.0, "cell_lengths_A": [3.997, 3.997, 3.997]}, "RPBE": {"Hall_coefficient_1e-10_m3_C": 38.7, "resistivity_uohm_cm": 12.2, "mean_free_path_nm": 49.9, "Hall_mobility_cm2_V_s": 320.0, "cell_lengths_A": [4.069, 4.069, 4.069]}}, "the_resistivity's_lab_check": "This method missed its lab check. At room temperature the main method differed from the measured phonon-limited resistivities of 10 compounds by a factor of 1.6 on average (7 too low). Studies of one compound can differ by 70%. It differed from 16 less certain values, most of which include defects' resistance, by a factor of 1.9 on average (15 too low)."}, "Hall_coefficient_at_295_K_for_assumed_scattering_1e-10_m3_C": {"r²SCAN": {"equal_mean_free_paths": -31.3, "equal_relaxation_times": 24.7}, "PBEsol": {"equal_mean_free_paths": -31.7, "equal_relaxation_times": 24.4}, "LAK": {"equal_mean_free_paths": -30.6, "equal_relaxation_times": 24.6}, "HSE06": {"equal_mean_free_paths": -19.8, "equal_relaxation_times": 25.5}, "r²SCAN with spin–orbit coupling": {"equal_mean_free_paths": -33.9, "equal_relaxation_times": 28.2}}, "its_mean_for_equal_paths": {"sign": "All 5 methods with a value have it negative, though they share that assumption.", "range_across_methods_1e-10_m3_C": 14.1, "as_percent_of_their_mean_size": 48.0, "equal_times_give_the_opposite_sign_in": ["r²SCAN", "PBEsol", "LAK", "HSE06", "r²SCAN with spin–orbit coupling"]}, "by_band_in_r²SCAN_for_equal_paths": {"about": "The bands near the Fermi level, upwards in energy, but for those with next to no part. Two that a screw axis sticks together on a face of the zone count as one.", "bands": [{"percent_of_the_conductivity": 37.1, "part_of_the_mean_Hall_coefficient_1e-10_m3_C": 13.4}, {"percent_of_the_conductivity": 38.4, "part_of_the_mean_Hall_coefficient_1e-10_m3_C": -25.6}, {"percent_of_the_conductivity": 24.5, "part_of_the_mean_Hall_coefficient_1e-10_m3_C": -19.0}]}, "magnetoresistance": {"about": "The rise of the resistivity in a field, in % and to no finer than 0.001, for equal paths. It depends only on the field times the path. A mean is over fields and currents along x, y and z. These values have no lab check.", "transverse_mean": {"r²SCAN": {"100 T nm": 1.2, "1000 T nm": 69.0}, "PBEsol": {"100 T nm": 1.2, "1000 T nm": 71.0}, "LAK": {"100 T nm": 1.2, "1000 T nm": 68.0}, "HSE06": {"100 T nm": 0.94, "1000 T nm": 54.0}, "r²SCAN with spin–orbit coupling": {"100 T nm": 1.3, "1000 T nm": 71.0}}, "longitudinal_mean": {"r²SCAN": {"100 T nm": 0.058, "1000 T nm": 0.61}, "PBEsol": {"100 T nm": 0.062, "1000 T nm": 0.72}, "LAK": {"100 T nm": 0.058, "1000 T nm": 0.56}, "HSE06": {"100 T nm": 0.038, "1000 T nm": 0.29}, "r²SCAN with spin–orbit coupling": {"100 T nm": 0.063, "1000 T nm": 0.6}}}, "Fermi_surface": {"r²SCAN": {"rho_lambda_1e-16_ohm_m2": 62.2, "mean_speed_1e5_m_s": 6.93, "ballistic_conductance_1e15_S_m2": {"(001)": 0.11, "(110)": 0.121, "(111)": 0.125}}, "PBEsol": {"rho_lambda_1e-16_ohm_m2": 61.1, "mean_speed_1e5_m_s": 6.61, "ballistic_conductance_1e15_S_m2": {"(001)": 0.112, "(110)": 0.123, "(111)": 0.127}}, "LAK": {"rho_lambda_1e-16_ohm_m2": 64.3, "mean_speed_1e5_m_s": 7.14, "ballistic_conductance_1e15_S_m2": {"(001)": 0.106, "(110)": 0.118, "(111)": 0.121}}, "HSE06": {"rho_lambda_1e-16_ohm_m2": 74.6, "mean_speed_1e5_m_s": 8.68, "ballistic_conductance_1e15_S_m2": {"(001)": 0.0905, "(110)": 0.101, "(111)": 0.105}}, "r²SCAN with spin–orbit coupling": {"rho_lambda_1e-16_ohm_m2": 69.5, "mean_speed_1e5_m_s": 6.62, "ballistic_conductance_1e15_S_m2": {"(001)": 0.0982, "(110)": 0.109, "(111)": 0.112}}}, "at_0_K": {"Hall_coefficient_1e-10_m3_C": {"r²SCAN": {"equal_mean_free_paths": -33.1, "equal_relaxation_times": 24.3}, "PBEsol": {"equal_mean_free_paths": -33.1, "equal_relaxation_times": 23.8}, "LAK": {"equal_mean_free_paths": -33.4, "equal_relaxation_times": 24.4}, "HSE06": {"equal_mean_free_paths": -20.9, "equal_relaxation_times": 26.4}, "r²SCAN with spin–orbit coupling": {"equal_mean_free_paths": -37.3, "equal_relaxation_times": 27.7}}, "largest_change_of_a_component_with_finer_meshes_and_sheets_in_r²SCAN": {"equal_mean_free_paths": {"1e-10_m3_C": 0.078, "percent_of_the_largest_component": 0.2}, "equal_relaxation_times": {"1e-10_m3_C": 0.056, "percent_of_the_largest_component": 0.2}}}, "copper_calculated_likewise": {"Hall_coefficient_at_295_K_1e-10_m3_C": {"with_the_phonons'_scattering": {"r²SCAN": -0.399, "PBEsol": -0.389, "RPBE": -0.477}, "equal_mean_free_paths": {"r²SCAN": -0.357, "PBEsol": -0.358, "LAK": -0.35, "HSE06": -0.375}, "equal_relaxation_times": {"r²SCAN": -0.452, "PBEsol": -0.453, "LAK": -0.444, "HSE06": -0.472}}, "transverse_magnetoresistance_at_100_T_nm_percent": {"r²SCAN": 0.027, "PBEsol": 0.027, "LAK": 0.027, "HSE06": 0.028}}, "structure_in_r²SCAN": {"conventional_cell": {"lengths_A": [4.0222, 4.0222, 4.0222], "angles_deg": [90.0, 90.0, 90.0]}, "primitive_vectors_A": [[4.0222, 0.0, 0.0], [0.0, 4.0222, 0.0], [0.0, 0.0, 4.0222]], "fractional_sites": [["Zr", 0.0, 0.0, 0.0], ["Pt", 0.0, 0.5, 0.5], ["Pt", 0.5, 0.0, 0.5], ["Pt", 0.5, 0.5, 0.0]]}, "notes_on_the_results": {"doubts": ["The mean Hall coefficient's sign depends on the scattering: r²SCAN's for equal paths is the opposite of that for equal times and the phonons' own scattering in r²SCAN, PBEsol and RPBE, and so may be wrong."]}, "run_times": ["r²SCAN relaxation of the crystal, with a search for lower electronic states, in our DFT code (4 atoms): 43 s on 32 vCPUs (AMD EPYC 9755).", "r²SCAN Fermi sheets at 295 K, with their orbits in a magnetic field, in our DFT code (4 atoms): 33 s on 16 vCPUs (Intel Xeon).", "r²SCAN Fermi sheets at 0 K, with their orbits in a magnetic field, in our DFT code, 2 runs (4 atoms): 10 to 20 s each on 16 vCPUs (Intel Xeon).", "PBEsol Fermi sheets at 295 K, with their orbits in a magnetic field, in our DFT code (4 atoms): 14 s on 16 vCPUs (Intel Xeon).", "PBEsol Fermi sheets at 0 K, with their orbits in a magnetic field, in our DFT code (4 atoms): 5 s on 16 vCPUs (AMD EPYC 9755).", "LAK Fermi sheets at 295 K, with their orbits in a magnetic field, in our DFT code (4 atoms): 31 s on 16 vCPUs (Intel Xeon).", "LAK Fermi sheets at 0 K, with their orbits in a magnetic field, in our DFT code (4 atoms): 10 s on 16 vCPUs (Intel Xeon).", "HSE06 Fermi sheets at 295 K, with their orbits in a magnetic field, in our DFT code (4 atoms): 23 s on 16 vCPUs (Intel Xeon).", "HSE06 Fermi sheets at 0 K, with their orbits in a magnetic field, in our DFT code (4 atoms): 32 s on 16 vCPUs (AMD EPYC 9755).", "r²SCAN with spin–orbit coupling Fermi sheets at 295 K, with their orbits in a magnetic field, in our DFT code (4 atoms): 25 s on 16 vCPUs (AMD EPYC).", "r²SCAN with spin–orbit coupling Fermi sheets at 0 K, with their orbits in a magnetic field, in our DFT code (4 atoms): 54 s on 16 vCPUs (Intel Xeon).", "r²SCAN phonons and their Hall coefficient, in our DFT code (4 atoms): 579 s on 32 vCPUs (AMD EPYC).", "PBEsol relaxation of the crystal, with a search for lower electronic states, in our DFT code (4 atoms): 23 s on 32 vCPUs (Intel Xeon).", "PBEsol phonons and their Hall coefficient, in our DFT code (4 atoms): 388 s on 32 vCPUs (Intel Xeon).", "RPBE relaxation of the crystal, with a search for lower electronic states, in our DFT code (4 atoms): 18 s on 32 vCPUs (AMD EPYC).", "RPBE phonons and their Hall coefficient, in our DFT code (4 atoms): 510 s on 32 vCPUs (Intel Xeon)."]}